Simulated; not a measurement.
{"formula": "CaSnF6", "space_group": "Fm-3m", "property": "point defect", "of": {"defect": "Sn vacancy"}, "method": {"name": "r²SCAN supercell at one k-point, searched from several starting structures in PBEsol, corrected for its size, and set against HSE06's band edges", "program": "VASP 6.6.1, with our DFT code for the band edges and the permittivity, and pydefect 0.10.1 for the correction", "known_error": "This sort of defect wasn't checked systematically, but donors' levels deeper than 0.1 eV were 0.4 eV from measured ones on average, and anion vacancies' 0.6 eV; formation energies were 0.5 eV off for Schottky and Frenkel pairs, nearly all in halides, and a like calculation of neutral oxygen vacancies was 0.8 eV off."}, "notes": ["The remaining notes are on the crystal's structure and ground state.", "The gap of a halide in r²SCAN is typically 25 to 35% too narrow, by our tests."], "caution": "Some of these results are doubtful; see the notes after them.", "values": {"stable_charges": null, "transition_levels": null, "formation_energy_with_fermi_level_at_valence_band_top_eV": null, "formation_energy_with_fermi_level_in_mid_gap_eV": null}, "structure": {"cell": {"a": 8.427}, "sites": [["Ca", "4a", 0, 0, 0], ["Sn", "4b", 0.5, 0.5, 0.5], ["F", "24e", 0.2664, 0, 0]], "relaxed_in": "r²SCAN", "starting_structure": "a calculated one from the Materials Project"}, "ground_state": {"method": "r²SCAN", "program": "our DFT code", "energy_above_hull_meV_per_atom": 0, "magnetic_order": "none"}, "notes_on_the_results": {"notes": ["Charges from +2 to −4 were calculated, in a supercell of 48 atoms whose images lie 10.3 Å apart. There, at one mean-value k-point, away from Γ, VASP relaxed 28 defect structures with PBEsol, and then, with r²SCAN, the best at each charge that the defect held. A relaxation stops, often at its first step in the second functional, once it is predicted to gain under 4 meV more in the first or 8 meV in the second, and that gain is counted. One that runs out of steps may have up to 50 meV left. The size correction (after Kumagai and Oba) uses a static permittivity of 4.4.", "The band edges are HSE06's, by our DFT code, 8.1 eV apart. Aligned by the mean electrostatic potential, HSE06's valence-band top lies 1.12 eV below r²SCAN's, and its conduction-band bottom 0.28 eV above r²SCAN's, whose gap is 6.69 eV with the supercell's settings. These values leave out spin–orbit coupling, which hardly changes the ground state's gap. Unless it is said below, a deep level stays put while those edges move, so its depth changes by that edge's shift.", "The defect's levels aren't settled, since at a charge of 0 a run didn't finish or didn't settle, and at a charge of −4 the whole cell rearranged. Started from the same rearrangement, the perfect supercell gains nothing that matters in PBEsol, so the rearrangement is the defect's own, and reaches too far for this cell.", "The study goes on without counting those runs of the defect, so none of the numbers below is settled. As the Fermi level rises through the gap, the defect's charge goes from +1 to 0, then −1, then −2, then −3, then −4. (+1/0) lies 2.15 eV above the valence-band top and 5.94 eV below the conduction-band bottom. (0/−1) lies 3.23 eV above the valence-band top and 4.86 eV below the conduction-band bottom. (−1/−2) lies 3.70 eV above the valence-band top and 4.39 eV below the conduction-band bottom. (−2/−3) lies 4.31 eV above the valence-band top and 3.78 eV below the conduction-band bottom. (−3/−4) lies 5.72 eV above the valence-band top and 2.38 eV below the conduction-band bottom.", "At a charge of −4, one Ca atom nearby moves 4.3 Å, into the empty site, and then has 6 F at 2.19 to 2.28 Å. At a charge of −3, with one unpaired electron and 97% of the atoms' spin on two F, one Ca atom nearby moves 4.2 Å, into the empty site, and then has 6 F at 2.16 to 2.37 Å. At a charge of −2, one Ca atom nearby moves 2.7 Å towards the site, and then has 4 F at 2.15 to 2.42 Å, and two F have formed a bond of 1.62 Å. At a charge of −1, with one unpaired electron and 98% of the atoms' spin on two F, one F atom nearby moves 2.3 Å, and then has 1 F at 1.78 Å, while 2 other F atoms move 1.2 to 1.3 Å, and two F have formed a bond of 1.65 Å. At a charge of 0, one F atom nearby moves 2.8 Å, into the empty site, and then has 1 F at 1.71 Å, while 4 other F atoms move 1.6 to 2.3 Å, and 4 atoms have between them formed 2 F–F bonds of 1.70 Å.", "Formation energy, not settled: 5.56 eV with the Fermi level in mid-gap (4.56 eV at the valence-band top and −8.70 eV at the conduction-band bottom), under the conditions of growth that favour the defect most, with a chemical potential, counted from the element at 0 K, of −9.45 eV for Sn, in equilibrium with F₂ gas at 1000 K and 1 bar and solid CaF₂ from the Materials Project. Under the conditions that favour it least, it costs 8.77 eV more. Where the energy is below zero, the defect would form until it had moved the Fermi level.", "At a charge of −3 the defect can capture a hole from the valence-band top, which frees 4.31 eV. Its luminescence isn't settled, since the run at a charge of −2 with the atoms held didn't finish.", "At a charge of 0, −2, −3 and −4 at least one starting structure didn't settle, or rearranged the whole cell, and is left out. At a charge of −2 or above, the vacancy's holes can bond the anions around it in many ways. So further starting structures brought those anions together, or moved one towards the empty site. The most promising new structures, if any, were also relaxed in r²SCAN, and count where it finds them clearly lower. A still lower one isn't ruled out.", "These further numbers aren't settled. Another state at a charge of −4 isn't counted, since the whole cell rearranged. If it is counted, then by r²SCAN's own states, at +2, +1, 0, −1, −2, −3 and −4, (−3/−4) lies 3.07 eV below the conduction-band bottom.", "At a charge of −4 and −3 it has in effect become Ca on Sn's site beside a vacancy of Ca. No barrier to that change was calculated, so a plain vacancy may persist, with other levels. Only the nearest neighbours are listed, so longer bonds may be left out.", "Another form of this crystal is 2 meV per atom lower, so this one may be unstable to a distortion that this supercell can't hold."]}, "run_times": {"this_property": ["Our DFT code, HSE06 single point (8 atoms, 4×4×4 k-mesh): 12 s on 16 vCPUs (AMD EPYC).", "Our DFT code, r²SCAN single point with band energies (8 atoms, 5×5×5 k-mesh, bands at 4 k-points): 5 s on 4 vCPUs (AMD EPYC).", "Our DFT code, r²SCAN DFPT Γ-point phonons, permittivity and Born charges with their ground state (8 atoms, 4×4×4 k-mesh, further k-points of its own for the field's response): 27 s on 4 vCPUs (AMD EPYC).", "pydefect, finite-size charge corrections, 27 runs: 2 to 3 s each on 4 vCPUs, summing to 66 s.", "Its runs, timed or not, include those on the perfect crystal, and any on an element, but not those behind its hull of competing phases."]}}